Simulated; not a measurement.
{"formula": "DyH2I", "space_group": "R-3m", "property": "electric field gradients and quadrupole couplings", "method": {"name": "r²SCAN+rVV10", "program": "our DFT code", "known_error": "In our tests on 74 crystals, 83 quadrupole couplings of various elements lay typically 10% from the measured ones, and within 25% four times in five, though small ones can be far off."}, "notes": ["The gradients are for atoms at rest. Vzz is the tensor's principal value of largest size. A coupling is the size of eQVzz/h, for the isotope's tabulated quadrupole moment Q (Stone, IAEA, INDC(NDS)-0833, 2021). A site's number counts its element's sites in the structure's order.", "Spin–orbit coupling is left out, which can move the gradients at and beside I. In our tests it moved some heavy elements' by next to nothing, and Bi's in Bi₂Se₃ by over half.", "Our tests had no ²H.", "Any hyperfine field from the 4f moments of Dy is left out.", "The remaining notes are on the crystal's structure and ground state.", "Dy is calculated as trivalent, with its 4f electrons held in the core, so their moment and levels are left out. Its PAW file is pslibrary's, regenerated with an added f projector that was set by agreement with VASP.", "The gap in r²SCAN+rVV10 is typically 20 to 30% too narrow, by our tests.", "The ground state's values with spin–orbit coupling are our DFT code's without it, plus the changes that VASP finds in r²SCAN, since our DFT code can't add it with our PAW files that hold 4f electrons in the core."], "values": {"sites": {"Dy": {"Vzz_1e21_V_per_m2": null}, "H1": {"Vzz_1e21_V_per_m2": 0.21, "asymmetry": 0.0, "isotope": "2H", "quadrupole_coupling_size_MHz": 0.014, "highest_NQR_line_MHz": 0.011}, "H2": {"Vzz_1e21_V_per_m2": -0.47, "asymmetry": 0.0, "isotope": "2H", "quadrupole_coupling_size_MHz": 0.033, "highest_NQR_line_MHz": 0.025}, "I": {"Vzz_1e21_V_per_m2": 11.1, "asymmetry": 0.0, "Vzz_axis": "along c (towards a neighbouring H)", "isotope": "127I", "quadrupole_coupling_size_MHz": 185, "highest_NQR_line_MHz": 55.6}}}, "structure": {"cell": {"a": 3.834, "c": 33.013}, "sites": [["Dy", "6c", 0, 0, 0.1191], ["H", "6c", 0, 0, 0.186], ["H", "6c", 0, 0, 0.457], ["I", "6c", 0, 0, 0.2795]], "relaxed_in": "r²SCAN+rVV10", "starting_structure": "a calculated one, made by putting other elements into a structure from the Materials Project or the Crystallography Open Database and relaxing it with the learned potential PET-OMat"}, "ground_state": {"method": "r²SCAN+rVV10", "program": "our DFT code", "energy_above_hull_meV_per_atom": 2, "magnetic_order_without_4f_moments": "none"}, "notes_on_the_results": {"notes": ["In 10²¹ V/m², Vzz comes out as +3.0 (asymmetry 0.00) at Dy. That isn't given as a value, since the 4f electrons are frozen as a round shell, which leaves out their own gradient.", "By Löwdin's projections, I's p orbital along the axis of Vzz holds 1.71 electrons, and the two across it 1.74 each on average. These counts move charge from anions to cations, so they compare only between sites with like neighbours, and to about 0.03 electron. In our tests an imbalance of under 0.2 electron followed the gradient poorly."]}, "run_times": {"this_property": ["Our DFT code, r²SCAN+rVV10 single point with electric field gradients (8 atoms, 338 k-points): 17 s on 4 vCPUs (Intel Xeon).", "Our DFT code, r²SCAN+rVV10 single point (8 atoms, 338 k-points): 39 s on 4 vCPUs (Intel Xeon).", "Together these used 3.7 vCPU-minutes."]}}